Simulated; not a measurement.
{"formula": "La3GaSn6", "space_group": "Cmmm", "property": "Bader charges", "method": {"name": "r²SCAN, with Bader's analysis of the density", "program": "our DFT code", "known_error": "In our tests on over 100 crystals, our DFT code's and VASP's mean charges of an element differed by 0.01 e in the median, and by about 0.3 e at most, in perchlorates, where our DFT code's match a calculation with all the electrons."}, "notes": ["Sites are numbered by element in the order of the structure's list, and are given only where an element's atoms differ by 0.05 e or more.", "A Bader charge is not an oxidation state: in a salt it's usually smaller, and in an alloy it also counts how the atoms share the space.", "Our own script averages the atoms' charges, and gives any maximum of the density on a bond between two like atoms of a non-metal or metalloid to those atoms.", "Electrons between the atoms, as in an electride, count as an atom's unless the density has a maximum there.", "The values leave out spin–orbit coupling."], "structure": {"cell": {"a": 4.528, "b": 27.079, "c": 4.604}, "sites": [["La", "2a", 0, 0, 0], ["La", "4i", 0, 0.181, 0], ["Ga", "2c", 0.5, 0, 0.5], ["Sn", "4i", 0, 0.4096, 0], ["Sn", "4j", 0, 0.0908, 0.5], ["Sn", "4j", 0, 0.285, 0.5]], "relaxed_in": "r²SCAN", "starting_structure": "a calculated one, made by putting other elements into a structure from the Materials Project or the Crystallography Open Database and relaxing it with the learned potential PET-OMat"}, "values": {"mean_charges_e": {"La": 1.36, "Ga": -0.35, "Sn": -0.62}, "charges_of_unlike_sites_e": {"La1": 1.31, "La2": 1.38, "Sn1": -0.52, "Sn2": -0.5, "Sn3": -0.83}, "mean_basin_volumes_Å3": {"La": 23.6, "Ga": 22.9, "Sn": 31.4}}, "ground_state": {"method": "r²SCAN", "program": "our DFT code", "energy_above_hull_meV_per_atom": 34, "magnetic_order": "none"}, "run_times": {"this_property": ["Our DFT code, r²SCAN single point with Bader charges (10 atoms, 432 k-points): 20 s on 16 vCPUs (AMD EPYC)."]}}